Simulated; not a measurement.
{"formula": "Ba2InGa3Al4", "space_group": "P-4m2", "property": "optical response and colour of a metal", "method": {"name": "r²SCAN", "program": "dft", "known_error": "In our tests on 21 metals, its reflectance near 633 nm missed the measured one by 4 percentage points in the median, but by 19 to 28 in copper, TiN and AuAl₂, and in an earlier test by 38 in VN."}, "notes": ["The spectrum is that of independent particles, without local fields or spin–orbit coupling. The free electrons' damping isn't calculated, but taken as 0.1 eV. The transitions between bands are smeared by 0.1 eV, and their lifetimes, which would smooth peaks and dips, are left out.", "A reflectance is a flat surface's at normal incidence, and the colour is that of its mirror reflection in daylight. They and ε are means over polarisations. The film is free-standing and has that mean ε, and the sunlight is AM1.5G. The sphere is far smaller than the wavelength, and a value for a range is a mean over photon energy.", "The lowest plasmon is taken as the first energy at which ε₁ rises through zero with an ε₂ under 2, or under 5 if that zero is sharp. The strongest peak of energy loss can lie far higher. Over 8 eV ε₁ often grazes zero, so the plasmon can be many eV wide, and another zero could have counted. Its energy hasn't been tested against measurement."], "values": {"unscreened_plasma_energy_of_free_electrons_eV": 3.58, "least_unscreened_plasma_energy_over_polarisations_eV": 1.66, "polarisation_of_plasmon_and_onset": "across c", "lowest_plasmon_eV": 11.85, "interband_onset_eV": null, "reflectance_percent": {"450 nm": 63, "550 nm": 59, "633 nm": 58, "650 nm": 58}, "permittivity_at_633_nm": {"ε1": 4.1, "ε2": 29}, "interband_ε2": {"0.5 eV": 37, "0.75 eV": 31, "1 eV": 24, "1.25 eV": 22, "1.5 eV": 24, "2 eV": 29, "3 eV": 18, "5 eV": 4.6}, "colour_CIELAB": {"L*": 81, "a*": 0, "b*": -3, "C*": 3}, "sunlight_absorbed_by_an_opaque_piece_percent": 40, "daylight_through_a_10_nm_film_percent": 15, "width_of_hyperbolic_range_eV": 0.02, "absorption_of_a_small_sphere_in_water_um2_per_um3": {"400 to 700 nm": 10, "700 to 1350 nm": 4.7}, "mean_interband_ε2_from_800_to_2500_nm": 26}, "structure": {"cell": {"a": 4.612, "c": 11.104}, "sites": [["Ba", "2g", 0, 0.5, 0.2544], ["In", "1a", 0, 0, 0], ["Ga", "1b", 0.5, 0.5, 0], ["Ga", "2g", 0, 0.5, 0.6272], ["Al", "1c", 0.5, 0.5, 0.5], ["Al", "1d", 0, 0, 0.5], ["Al", "2g", 0, 0.5, 0.8635]], "relaxed_in": "r²SCAN", "starting_structure": "a calculated one from the Alexandria database"}, "ground_state": {"method": "r²SCAN", "program": "dft", "energy_above_hull_meV_per_atom": 25, "magnetic_order": "none"}, "notes_on_the_results": {"notes": ["The free electrons' plasma energy is 3.58 eV (4.2 across c and 1.7 along c). The plasmon is given for light polarised across c, where the crystal conducts best. That polarisation's ε₁ first rises through zero at 1.34 eV, but with an ε₂ of 21 that is too damped to count as a plasmon. The lowest zero that is sharp, or has little loss, is the plasmon at 11.85 eV.", "Up to 8 eV, the mean ε₂ of the transitions between bands has a local peak of 30 at 1.9 eV. For light polarised across c, the ε₂ of the transitions between bands is already over 1 at 0.3 eV, the lowest energy that is looked at, so no onset is given. A clear window, in which it stays under 1 just above the plasmon, is looked for only where the plasmon lies under 5 eV.", "The absorption of a small sphere of it in water has no strong, clear peak between 0.5 and 5 eV, but rises to 94 μm² per μm³ by 5 eV. The sphere's plasmon needs ε₁ near −3.5 and a small ε₂.", "From 0.3 eV, the lowest energy that is looked at, to 1.33 eV, ε₁ is negative for one polarisation and positive for another, and that is the widest of several such stretches. But to count as hyperbolic it has to be larger in size than ε₂ in both, and no such range is 0.05 eV wide. Within that stretch it comes nearest at 0.44 eV, where ε is −128 + 68i across c and 31 + 31i along c."]}, "run_times": {"this_property": ["r²SCAN single point with independent-particle optics (10 atoms, 256 k-points, 128-point k-mesh for the optics, 120 bands, k·p interpolation between the k-points): 1.7 min on 4 vCPUs (AMD EPYC)."]}}